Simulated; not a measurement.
{"title": "A matched pair for the selective deposition of ZrO₂: ZrCp(NMe₂)₃, with aniline as the inhibitor, on W(110) and on HfO₂", "precursor": "ZrCp(NMe₂)₃ [(cyclopentadienyl)tris(dimethylamido)zirconium]", "inhibitor": "aniline", "co-reactant": "H₂O [water]", "series": ["Selective deposition: each precursor, after aniline, on two surfaces. The first is bare W(110), and the second is amorphous HfO₂ with 6.7 OH per nm²"], "method": "Plane-wave PAW DFT, on periodic slabs. Learned potentials quenched any glass and proposed the poses and paths, and r²SCAN+rVV10 refined the lowest, so it gives the structures, bond lengths and charges. The other functionals' energies are single points on those structures, with hybrids only where the slab has a gap. A lower pose or path may exist, and only a few sorts of first reaction were searched. On a layer those were up to three sorts at what is left of the surface, and one attack on the inhibitor.", "known_errors": "Such calculations failed our test of whether they predict a measured selectivity. A kinetic rule, which we fixed beforehand, turned their energies into a call of growth on one surface, on the other, or with no selectivity. It was right for 22 of 50 published cases (44%), where always saying “no selectivity” is right for 25. Of the 25 selective cases it got 6 and had 3 backwards, and it called 9 of the other 25 selective. Where all the functionals agreed it was right for 19 of 38. On 24 further cases it got 11, as does that same guess. This tests the slabs, the energies and that rule together, and says nothing of any one energy's accuracy. The simpler comparisons of rates that are given here weren't tested themselves, and neither they nor the methods' agreement should be read as a forecast of whether or where a film grows. Each surface is one small, ideal patch, which is taken to stay as it is. A rate is that of the most reactive site that was found, however scarce, so a face with few such sites can seem as reactive as one with many. Steps, grain boundaries, dirt, later reactions, the precursor's decomposition in the gas and the growth of nuclei are left out, so a ratio of first steps' rates isn't a film's selectivity. This method's transition states missed our check against measurements: r²SCAN+rVV10 put 18 of 19, mostly of small molecules on silicon and metals, lower against the gas than experiments do, and was off by 0.38 eV on average (76% of their mean size, or 3.7 decades in a rate at 250 °C), and rev-vdW-DF2 by 0.30 eV (59%). A second check judged r²SCAN+rVV10's mean errors by pass marks that we fixed beforehand. Its measurements are mostly of small molecules, and its desorptions mostly of weakly bound ones, near 200 K. The 55 free-energy barriers to desorption from metals were 22% off, mostly too high, which passes, but is no better than guessing one value for all (rev-vdW-DF2 was 30% off, mostly too low, and misses). Without Au and Ag r²SCAN+rVV10's error is 32%, which would miss. The 31 on bare oxides and graphite were 18% off, which passes (rev-vdW-DF2 was 29% off, and misses). The 20 prefactors of desorption were 1.5 decades off, mostly too high, which only just passes, but is no better than guessing one value for all. The 16 free-energy barriers to a first reaction on metals were 26% off, mostly too low, which misses (rev-vdW-DF2 was 26% off, mostly too low, and misses). The 14 free-energy barriers to a layer's decomposition on metals were 51% off, mostly too high, which misses, and is no better than guessing one value for all (rev-vdW-DF2 was 50% off, and misses). The worst was four times too high, in a perfect layer that left its fragments no free site, and 3 more layers gave no value. The 10 chances that a precursor reacts at a collision were 4.2 decades off, too high in 8, which misses, and is no better than guessing one value for all (rev-vdW-DF2 was 4.0 decades off, too high in 8, and misses). About half of those references are our estimates from the dose that saturates a face, whereas the calculation is for its best site. The 12 chances that H₂ or CH₄ reacts at a collision with a metal were 1.6 decades off, too high in 12, which passes (rev-vdW-DF2 was 1.0 decades off, too high in 10, and passes). The 43 full layers' densities were 27% off, which misses. On metals the outcome was right for 42 of 43 molecules that react on heating, and 18 of 27 that leave whole, which misses. Another 5 of its slowest cases hadn't ended. No rate was checked for a precursor of Mo, Ru or Hf, on a native oxide, or for any precursor on a layer.", "definitions": "Energies are electronic ones, in eV, with no zero-point term. A binding energy, a top and a reaction energy count from the surface and the molecule apart, and are negative where they lie lower. A reaction's top is its highest saddle, or what stands in for one, and its products may lie higher still. Its barrier is that top above the whole molecule's bound state, as it's given. No barrier was searched between that state and the gas or a path's start, so the desorption barrier is taken as the binding's size. A reaction's values are those of the site where its path was followed, and its product may lie lower at another. A table of the fastest reaction's rates takes each method's own fastest at each temperature. But on a layer each reaction's way in from the gas was followed too, and gives the top where it's the harder step. A layer's loss counts from the intact layer, with any co-reactant apart. It's that of one of the better-held molecules, so a weaker one may go sooner, and the last ones later. A method that has no value for it is given r²SCAN+rVV10's in the fates. Those and the uptakes are a freshly dosed layer's, before any co-reactant. A star marks what is bound to the surface, and ·H a molecule or ligand that has taken up a hydrogen.", "rates": {"about": "Rates are by transition-state theory, from each named method's energies on r²SCAN+rVV10's structures, with a value for each temperature. The spread is the range of the methods' logarithms. rev-vdW-DF2 and optB88-vdW are close kin, so their agreement shows little. Gases are ideal, with their translation, rigid rotation, symmetry number and spin. Calculated vibrations are r²SCAN+rVV10's harmonic ones, of the whole molecule and of the surface's light atoms that it engages. A small imaginary one counts as real, and any under 50 cm⁻¹ is raised to that. Estimated vibrations come from a rule of ours, which turns a gas's rigid motions into soft vibrations and is fitted to calculated ones, so their prefactors are only typical ones. On 919 calculated states, most of them outside that fit, it misses the free energy's thermal part by 12% on average (about 13-fold in a rate at 280 °C), and by far more with bulky ligands, so it's shifted to match a like calculated state where there is one. For a bulky precursor that is bonded or reacting on an insulator's layer, that shift instead comes from fits of ours to how tightly its structure is held, made on about 4,000 calculated states. With each face left out in turn, they miss those states' thermal part by 5% on average (about threefold in a rate at 250 °C). They're less sure in the most crowded states, and at a top that is no saddle. On a conductor's layer the same fits are used, and are less sure, since they were made on insulators. They're corrected there by half of their mean miss on the clean face, for that precursor or else for others. Every site is taken to cover 0.2 nm², to match the calculated one, to ignore its neighbours and to trap each molecule that strikes it while it's empty. Desorption follows from that by detailed balance. “At once” marks a constant over kT/h, about 10¹³ s⁻¹, where this theory fails and no spread is given. A reaction's rate is how fast an unreacted site is converted for good, if that were its only reaction. A product can fall back until its by-product leaves, or until a further step uses it up, which is assumed to take a second. Only the time that a site spends unreacted is counted, so a rate can exceed that step's. A layer's group that leaves as a molecule counts as lost only once it's in the gas. An H atom that splits off an arriving molecule on a metal is assumed not to return. The rate includes the wait for a molecule, so it can't exceed the collisions, and methods that all reach that limit may still differ on the barrier. Tunnelling, other conformers and a weakly bound molecule's free gliding are left out, so the spread isn't the whole error. These are single steps on an ideal face, and not rates of growth.", "celsius": [150, 250, 350], "pressures_Pa": {"precursor": 10, "inhibitor": 100, "co-reactant": 100}}, "surfaces": {"W(110)": {"is": "bare W(110)", "work_function_eV": {"r²SCAN+rVV10": 4.99}}, "HfO₂": {"is": "amorphous HfO₂ with 6.7 OH per nm²", "note": "This is one patch of 1.2 nm² of one glass, whose sites differ from each other and from other patches'.", "slab's_band_edges_from_the_vacuum_eV": {"r²SCAN+rVV10": {"highest_filled": -5.69, "lowest_empty": -1.4}, "HSE06-D3(BJ)": {"highest_filled": -6.39, "lowest_empty": -1.07}}}}, "precursor_on_the_clean_surfaces": {"W(110)": {"cell": "1.13 nm², 64 atoms before the gas, 3×3 k-points and 510 eV", "doubts": ["Some of these results are doubtful; see the notes after them."], "whole_molecule": {"held_by": "8 bonds between its C and the face's W, 3 bonds between its Zr and the face's W and 2 bonds between its N and the face's W", "shortest_distances_Å": {"its C to the face's W": 2.13, "its Zr to the face's W": 2.98, "its N to the face's W": 2.3}, "its_most_stretched_bond": "Zr–C, by 87%", "bader_charge_of_the_bound_molecule_e": -1.33, "binding_energy_eV": {"r²SCAN+rVV10": -4.31, "rev-vdW-DF2": -3.67, "optB88-vdW": -3.39, "spread": "0.92 eV (21%)"}, "vibrations": "calculated", "desorption": {"log10_prefactor_per_second_at_250_C": 21.9, "log10_rate_constant_per_second": {"r²SCAN+rVV10": [-30.4, -20.4, -13.6], "rev-vdW-DF2": [-22.8, -14.2, -8.4], "optB88-vdW": [-19.4, -11.5, -6.2], "spread": [11.0, 8.9, 7.4]}}}, "fastest_reaction_by_r²SCAN+rVV10_at_250_C": {"equation": "ZrCp(NMe₂)₃ → C₁₁H₂₂N₃Zr* + H*, by C–H scission", "doubts": ["Some of these results are doubtful; see the notes after them."], "sort": "scission of one of its C–H bonds", "lengths_at_its_top_Å": {"C–H, parting": 1.46}, "bader_charge_of_the_gas's_atoms_at_its_end_e": -1.33, "reaction_energy_eV": {"r²SCAN+rVV10": -4.64, "rev-vdW-DF2": -3.97, "optB88-vdW": -3.82, "spread": "0.82 eV (18%)"}, "vibrations": "calculated", "log10_prefactor_per_second_at_250_C": 10.9, "notes_on_the_results": {"doubts": ["By r²SCAN+rVV10 at 250 °C its H could return within a second, so its rate holds only if that H is carried off.", "On its path the molecule comes near its periodic image, so the values include that contact."]}}, "other_reactions": [{"equation": "ZrCp(NMe₂)₃ → Zr(C₅H₅)(NMe₂)₂* + NMe₂*", "doubts": ["Some of these results are doubtful; see the notes after them."], "r²SCAN+rVV10": {"reaction_energy_eV": -4.48}, "notes_on_the_results": {"doubts": ["At 250 °C its product mostly falls back.", "On its path the molecule comes near its periodic image, so the values include that contact.", "Its reaction energy is that of a lower form of the product, to which no way was calculated."]}}], "notes_on_the_results": {"doubts": ["The bound molecule comes within 2.4 Å of its periodic image, so its energy includes that contact.", "The bound molecule has a bond far longer than in the gas (Zr–C, by 87%), so it's only loosely called whole. Its binding, and the barriers that count from it, are those of a molecule that has already opened or partly come apart."]}}, "HfO₂": {"cell": "1.19 nm², 105 atoms before the gas, 1×1 k-points and 540 eV", "doubts": ["Some of these results are doubtful; see the notes after them."], "whole_molecule": {"held_by": "1 bond between its Zr and the face's O and 1 bond between its N and the face's Hf", "shortest_distances_Å": {"its Zr to the face's O": 2.15, "its N to the face's Hf": 2.33}, "its_most_stretched_bond": "Zr–N, by 14%", "bader_charge_of_the_bound_molecule_e": 0.03, "binding_energy_eV": {"r²SCAN+rVV10": -1.78, "rev-vdW-DF2": -1.45, "optB88-vdW": -1.75, "HSE06-D3(BJ)": -1.75, "ωB97M-V": -1.88, "spread": "0.43 eV (24%)"}, "vibrations": "calculated", "desorption": {"log10_prefactor_per_second_at_250_C": 22.4, "log10_rate_constant_per_second": {"r²SCAN+rVV10": [2.6, 6.4, 9.0], "rev-vdW-DF2": [6.6, 9.6, 11.6], "optB88-vdW": [2.9, 6.6, 9.2], "HSE06-D3(BJ)": [2.9, 6.6, 9.2], "ωB97M-V": [5.4, 8.1]}}}, "fastest_reaction_by_r²SCAN+rVV10_at_250_C": {"equation": "O–H* + ZrCp(NMe₂)₃ → O–Zr(C₅H₅)(NMe₂)₂* + HNMe₂", "doubts": ["Some of these results are doubtful; see the notes after them."], "sort": "exchange of its NMe₂ with the face's O–H", "reaction_energy_with_the_by_product_in_the_gas_eV": {"r²SCAN+rVV10": -1.15, "rev-vdW-DF2": -0.89, "optB88-vdW": -1.12, "HSE06-D3(BJ)": -1.24, "ωB97M-V": -1.19, "spread": "0.35 eV (30%)"}, "the_same_with_the_product_settled_to_a_lower_form_which_the_rates_do_not_use_eV": {"r²SCAN+rVV10": -2.0, "rev-vdW-DF2": -1.61, "optB88-vdW": -1.89, "HSE06-D3(BJ)": -2.1, "ωB97M-V": -2.15, "spread": "0.54 eV (27%)"}, "vibrations": "calculated", "notes_on_the_results": {"doubts": ["No barrier was found on the path to its product, so its rate is an upper limit."]}}, "other_reactions": [{"equation": "ZrCp(NMe₂)₃ → Zr(C₅H₅)(NMe₂)₂* + NMe₂*", "doubts": ["Some of these results are doubtful; see the notes after them."], "r²SCAN+rVV10": {"reaction_energy_eV": -0.51}, "notes_on_the_results": {"doubts": ["At 250 °C its product mostly falls back.", "Another proposed path, which might be lower, came to nothing in DFT.", "Its saddle is very loose, or another motion's."]}}], "notes_on_the_results": {"doubts": ["The face has rearranged under the bound molecule, in that 1 of its Hf–O bonds parted. The binding includes that, and no barrier to it was searched for."]}}}, "inhibitor_on_the_clean_surfaces": {"W(110)": {"cell": "1.13 nm², 64 atoms before the gas, 3×3 k-points and 510 eV", "whole_molecule": {"held_by": "10 bonds between its C and the face's W and 1 bond between its N and the face's W", "shortest_distances_Å": {"its C to the face's W": 2.19, "its N to the face's W": 2.28}, "its_most_stretched_bond": "C–C, by 6%", "bader_charge_of_the_bound_molecule_e": -1.12, "binding_energy_eV": {"r²SCAN+rVV10": -3.68, "rev-vdW-DF2": -3.2, "optB88-vdW": -2.91, "spread": "0.77 eV (21%)"}, "vibrations": "calculated", "desorption": {"log10_prefactor_per_second_at_250_C": 19.5, "log10_rate_constant_per_second": {"r²SCAN+rVV10": [-24.6, -16.1, -10.4], "rev-vdW-DF2": [-18.8, -11.5, -6.5], "optB88-vdW": [-15.3, -8.7, -4.2], "spread": [9.3, 7.4, 6.2]}}}, "fastest_reaction_by_r²SCAN+rVV10_at_250_C": {"equation": "aniline → NHPh* + H*, by N–H scission", "doubts": ["Some of these results are doubtful; see the notes after them."], "sort": "scission of its N–H bond", "lengths_at_its_top_Å": {"N–H, parting": 1.38}, "bader_charge_of_the_gas's_atoms_at_its_end_e": -1.82, "reaction_energy_eV": {"r²SCAN+rVV10": -3.94, "rev-vdW-DF2": -3.4, "optB88-vdW": -3.14, "spread": "0.80 eV (20%)"}, "vibrations": "calculated", "log10_prefactor_per_second_at_250_C": 13.5, "notes_on_the_results": {"doubts": ["By r²SCAN+rVV10 at 250 °C its H could return within a second, so its rate holds only if that H is carried off.", "Its reaction energy is that of a lower form of the product, to which no way was calculated."]}}, "other_reactions": [{"equation": "aniline → C₆H₆N* + H*, by C–H scission", "r²SCAN+rVV10": {"reaction_energy_eV": -3.82}}]}, "HfO₂": {"cell": "1.19 nm², 105 atoms before the gas, 1×1 k-points and 540 eV", "whole_molecule": {"held_by": "1 bond between its N and the face's Hf and 1 hydrogen bond between its H and the face's O", "shortest_distances_Å": {"its N to the face's Hf": 2.45, "its H to the face's O": 1.93}, "bader_charge_of_the_bound_molecule_e": 0.05, "binding_energy_eV": {"r²SCAN+rVV10": -1.4, "rev-vdW-DF2": -1.18, "optB88-vdW": -1.42, "HSE06-D3(BJ)": -1.54}, "vibrations": "calculated", "desorption": {"log10_prefactor_per_second_at_250_C": 18.3, "log10_rate_constant_per_second": {"r²SCAN+rVV10": [3.1, 6.0, 8.0], "rev-vdW-DF2": [5.7, 8.1, 9.7], "optB88-vdW": [2.8, 5.8, 7.8], "HSE06-D3(BJ)": [1.4, 4.7, 6.9], "ωB97M-V": [1.9, 5.1, 7.2], "spread": [4.3, 3.4, 2.8]}}}, "fastest_reaction_by_r²SCAN+rVV10_at_250_C": {"equation": "OH* + aniline → NHPh* + H₂O", "sort": "condensation of its N–H with the face's O–H group", "lengths_at_its_top_Å": {"N–H, parting": 1.44, "H–O, forming": 1.11, "Hf–N, forming": 2.28}, "reaction_energy_with_the_by_product_in_the_gas_eV": {"r²SCAN+rVV10": 0.28, "rev-vdW-DF2": 0.39, "optB88-vdW": 0.29, "HSE06-D3(BJ)": 0.1, "ωB97M-V": 0.25, "spread": "0.29 eV (104%)"}, "vibrations": "calculated", "log10_prefactor_per_second_at_250_C": 13.2}, "other_reactions": [{"equation": "aniline → aniline*, which only swaps a proton with the face", "doubts": ["Some of these results are doubtful; see the notes after them."], "r²SCAN+rVV10": {"reaction_energy_eV": -1.37}, "notes_on_the_results": {"doubts": ["At 250 °C its product mostly falls back.", "Its saddle is very loose, or another motion's.", "Bonds other than its own changed too, and the energies include that.", "Its product is the whole molecule again, so its energy is no scission's, and its rate is only that of the swap."]}}]}}, "inhibitor_layers": {"W(110)": {"form": "a layer of C₆H₆N from aniline, held by N–W and C–W bonds (aniline → C₆H₆N* + ½ H₂)", "molecules_in_the_cell": 4, "molecules_per_nm2": 2.7, "height_Å": 3.5, "bonds_to_the_face": {"N–W": {"for_each_molecule": 2.0, "mean_Å": 2.21}, "C–W": {"for_each_molecule": 6.0, "mean_Å": 2.4}}, "share_of_the_face_hidden_from_above": 0.9, "widest_opening_from_above_Å": 1.9, "widest_opening_with_one_missing_Å": 4.2, "energy_of_adding_the_first_eV": {"r²SCAN+rVV10": -3.16, "rev-vdW-DF2": -2.84, "optB88-vdW": -2.62, "spread": "0.54 eV (17%)"}, "loss_by_H₂O": {"equation": "C₆H₆N* + H₂O → aniline + OH*", "doubts": ["Some of these results are doubtful; see the notes after them."], "note": "In r²SCAN+rVV10 its top is crossed far faster than this, and the rate is set by the escape of what leaves.", "vibrations": "calculated", "notes_on_the_results": {"doubts": ["The layer is crowded, in that its weakest molecule gains 1.6 eV less than a lone one in r²SCAN+rVV10. Any one molecule's loss can relieve that, so a fast loss may only thin the layer."]}}}, "HfO₂": {"form": "a layer of C₆H₆N from aniline, held by N–Hf bonds, in place of some of the face's OH (aniline + OH* → C₆H₆N* + H₂O)", "molecules_in_the_cell": 5, "molecules_per_nm2": 4.2, "height_Å": 4.2, "bonds_to_the_face": {"N–Hf": {"for_each_molecule": 1.6, "mean_Å": 2.26}}, "share_of_the_face_hidden_from_above": 0.95, "widest_opening_from_above_Å": 1.2, "widest_opening_with_one_missing_Å": 2.3, "face's_protons_left_in_the_cell": {"O–H": 3}, "energy_of_adding_the_first_eV": {"r²SCAN+rVV10": 0.23, "rev-vdW-DF2": 0.34, "optB88-vdW": 0.24, "HSE06-D3(BJ)": 0.04, "ωB97M-V": 0.19, "spread": "0.30 eV (130%)"}, "loss_by_heat": {"equation": "C₆H₆N* + H* → aniline", "doubts": ["Some of these results are doubtful; see the notes after them."], "reaction_energy_with_the_by_product_in_the_gas_eV": {"r²SCAN+rVV10": 1.11, "rev-vdW-DF2": 0.84, "optB88-vdW": 1.06, "ωB97M-V": 1.13}, "vibrations": "calculated and estimated", "log10_rate_per_molecule_per_second": {"r²SCAN+rVV10": [4.8, 6.9], "rev-vdW-DF2": [4.3, 6.7, 8.0], "optB88-vdW": [0.9, 4.2, 6.4], "HSE06-D3(BJ)": [0.2, 3.6, 5.9], "ωB97M-V": [0.3, 3.7, 6.0]}, "notes_on_the_results": {"doubts": ["A stretch of its way has no located saddle, and a higher one may lie there.", "Its top has no imaginary vibration among the atoms that were moved, so it's very flat, or needs more of the face to move.", "The layer is crowded, in that its weakest molecule gains 0.5 eV less than a lone one in r²SCAN+rVV10. Any one molecule's loss can relieve that, so a fast loss may only thin the layer."]}}, "loss_by_H₂O": {"equation": "C₆H₆N* + H₂O → aniline + OH*", "doubts": ["Some of these results are doubtful; see the notes after them."], "vibrations": "calculated", "notes_on_the_results": {"doubts": ["A stretch of its way has no located saddle, and a higher one may lie there.", "One of its bonds parts where no saddle was located, so its saddle is that of another stage.", "The layer is crowded, in that its weakest molecule gains 0.5 eV less than a lone one in r²SCAN+rVV10. Any one molecule's loss can relieve that, so a fast loss may only thin the layer."]}}, "notes_on_the_results": {"doubts": ["At 200 °C, with the inhibitor at 100 Pa and what it gives off at 0.1 Pa, this layer's free energy is about 1.2 eV a cell above that of the clean face, by r²SCAN+rVV10 and a lone molecule's thermal terms. So it would fill only with more of the inhibitor, or less of that gas."]}}}, "precursor_on_a_full_layer": {"HfO₂": {"note": "These take the layer as given, though r²SCAN+rVV10 doesn't show it to stay at 150 or 250 or 350 °C.", "cell": "1.19 nm², with 160 atoms in the slab and its layer, 1×1 k-points and a cutoff of 540 eV", "not_searched": ["The clean face's reaction ZrCp(NMe₂)₃ → Zr(C₅H₅)(NMe₂)₂* + NMe₂* wasn't searched here."], "whole_molecule": {"held_by": "no bond or hydrogen bond, going by distances", "shortest_distances_Å": {"its C to an inhibitor's H": 2.62}, "height_of_its_Zr_above_the_undisturbed_layer's_highest_heavy_atom_Å": 1.9, "bader_charge_of_the_bound_molecule_e": 0.01, "binding_energy_eV": {"r²SCAN+rVV10": -0.74, "rev-vdW-DF2": -0.65, "optB88-vdW": -0.95, "HSE06-D3(BJ)": -0.8, "ωB97M-V": -0.86, "spread": "0.30 eV (41%)"}, "vibrations": "estimated", "desorption": {"log10_prefactor_per_second_at_250_C": 19.0, "log10_rate_constant_per_second": {"r²SCAN+rVV10": [11.5, 12.9, "at once"], "rev-vdW-DF2": [12.5, "at once", "at once"], "optB88-vdW": [9.0, 10.9, 12.2], "HSE06-D3(BJ)": [10.8, 12.4, "at once"], "ωB97M-V": [10.1, 11.8, 12.9], "spread": [3.5, null, null]}}}}}, "precursor_on_a_layer_with_one_molecule_missing": {"W(110)": {"cell": "1.48 nm², with 123 atoms in the slab and its layer, 2×2 k-points and a cutoff of 510 eV", "not_searched": ["No further reaction was searched, since in the learned potential the precursor reacts freely with the face itself."], "whole_molecule": {"held_by": "bonding of its C to the face's W", "shortest_distances_Å": {"its C to the face's W": 2.15}, "height_of_its_Zr_above_the_undisturbed_layer's_highest_heavy_atom_Å": 1.9, "bader_charge_of_the_bound_molecule_e": -1.17, "binding_energy_eV": {"r²SCAN+rVV10": -1.77, "rev-vdW-DF2": -1.45, "optB88-vdW": -1.43, "spread": "0.34 eV (19%)"}, "vibrations": "estimated", "desorption": {"log10_prefactor_per_second_at_250_C": 21.4, "log10_rate_constant_per_second": {"r²SCAN+rVV10": [-0.2, 4.0, 6.8], "rev-vdW-DF2": [3.7, 7.1, 9.4], "optB88-vdW": [3.9, 7.3, 9.5], "spread": [4.1, 3.3, 2.7]}}}, "fastest_reaction_by_r²SCAN+rVV10_at_250_C": {"equation": "ZrCp(NMe₂)₃ → C₁₁H₂₂N₃Zr* + H*, by C–H scission", "doubts": ["Some of these results are doubtful; see the notes after them."], "sort": "scission of one of its C–H bonds", "lengths_at_its_top_Å": {"C–H, parting": 1.57}, "reaction_energy_eV": {"r²SCAN+rVV10": -1.92, "rev-vdW-DF2": -1.56, "optB88-vdW": -1.55, "spread": "0.37 eV (19%)"}, "vibrations": "estimated", "log10_prefactor_per_second_at_250_C": 14.0, "notes_on_the_results": {"doubts": ["By r²SCAN+rVV10 at 250 °C its H could return within a second, so its rate holds only if that H is carried off."]}}}}, "comparison": {"about": "These are calculated steps on ideal slabs, and no forecast of whether or where a film grows, even where the methods agree. A rule that we built on such steps called 22 of 50 published cases of selective deposition rightly (44%), where always saying “no selectivity” gets 25. What follows comes from the same states as the rates above. The precursor's uptake is how often an empty site gains it for at least a second. Where the bound molecule stays that long, every collision is assumed to count, less any that a calculated saddle before that state turns back. Otherwise it's the collisions times the chance of its likeliest reaction that leaves its central atom there. It has a range where a product can fall back or carry that atom off, or where the whole molecule, if it ignored its neighbours, would fill most sites but leaves within a second, as the further step that uses that state up takes a second or no time. Where r²SCAN+rVV10 has a by-product leave within that second, its calculated exit is the further step, and gives no range. By our own criterion the inhibitor stays where a lone molecule takes the layer's form within 100 s at 100 Pa, and then can't return to the gas within a second. A form that loses an H to a metal, or an acidic one to a bare metallic nitride's N or a metal's adsorbed O (whose hop to the metal is assumed), stays instead unless it's over 0.2 eV uphill in free energy, with that H adsorbed or gone as H₂ at 0.1 Pa, and always where we lack the H's energy. The layer is then taken to be complete, unless heat removes one of its molecules, or takes one over the top of a scission on a metal (other than a β hydrogen's), within a second, which may only thin it, and the precursor then has no rate. Nor has it where a form that wouldn't last crosses such a top, or loses one of two fragments other than H, sooner than it returns to the gas. Otherwise, where no form stays the surface is taken to be clean, though a few molecules may still break there, and where only another form does, whose layer wasn't calculated, the precursor has no rate. A layer is full by our own cut-off on what a further molecule gains, and a missing molecule's site is as it was before the inhibitor came. Further bonds, cross-links and reactions of a molecule's leftover ligands are left out, and only a few sorts of loss were searched. A form that has given off a by-product is assumed not to return, though on a hydroxylated oxide it might, by taking a neighbouring OH's proton.", "the_inhibitor's_fate": {"W(110)": {"note": "These leave out its decomposition, which has no calculated rate.", "r²SCAN+rVV10": ["stays unless it decomposes", "stays unless it decomposes", "stays unless it decomposes"], "rev-vdW-DF2": ["stays unless it decomposes", "stays unless it decomposes", "stays unless it decomposes"], "optB88-vdW": ["stays unless it decomposes", "stays unless it decomposes", "stays unless it decomposes"]}, "HfO₂": {"r²SCAN+rVV10": ["thins or decomposes", "thins or decomposes", "thins or decomposes"], "rev-vdW-DF2": ["thins or decomposes", "thins or decomposes", "thins or decomposes"], "optB88-vdW": ["thins or decomposes", "thins or decomposes", "thins or decomposes"], "HSE06-D3(BJ)": ["thins or decomposes", "thins or decomposes", "thins or decomposes"], "ωB97M-V": ["reacts too slowly to stay", "thins or decomposes", "thins or decomposes"]}}, "log10_of_the_precursor's_uptake_on_W(110)_over_that_on_HfO₂": {"without the inhibitor": {"r²SCAN+rVV10": [0.0, 0.0, 0.0], "rev-vdW-DF2": [0.0, 0.0, 0.1], "optB88-vdW": [0.0, 0.0, 0.0], "spread": [0.0, 0.0, 0.1]}}, "at_250_C": {"the inhibitor": "By r²SCAN+rVV10, on W(110) the inhibitor stays unless it decomposes, and on HfO₂ it thins or decomposes. On W(110) no rate is given for the layer's loss by heat. On HfO₂ heat removes a better-held molecule of the layer in very roughly 10^-5 s (C₆H₆N* + H* → aniline, +1.1 eV). What that leaves can differ from the calculated gap. On HfO₂ H₂O removes a better-held molecule of the layer in very roughly 10^-4 s (C₆H₆N* + H₂O → aniline + OH*, -0.2 eV). What that leaves can differ from the calculated gap.", "without the inhibitor": "By r²SCAN+rVV10, on W(110) the precursor binds by 4.3 eV and stays, and is assumed to be taken up at every collision, which is an upper limit, as any barrier on its way in is left out. On W(110) its bound state already has a bond far longer than in the gas, and so is partly reacted. On HfO₂ the precursor is taken up by reacting (O–H* + ZrCp(NMe₂)₃ → O–Zr(C₅H₅)(NMe₂)₂* + HNMe₂), at about 10^4 s⁻¹. On HfO₂ DFT didn't search for a barrier on the way to that path's start, so the rate may be too high. Its calculated uptake is within tenfold on the two by all 3 methods. It's over 1 s⁻¹ on both by all 3 methods."}}, "run_times": {"about": "Measured hours of all the calculations that this pair draws on, most of which other records share. A card is a GPU.", "programs": ["dft", "dft", "PET-MAD-S 1.6.0", "simple-dftd3 1.7"], "r²SCAN+rVV10": {"core_hours": 1893.79}, "rev-vdW-DF2": {"core_hours": 139.2}, "optB88-vdW": {"core_hours": 181.24}, "HSE06-D3(BJ)": {"core_hours": 157.9, "card_hours": 0.15}, "ωB97M-V": {"core_hours": 445.27, "card_hours": 0.31}, "searches, and other runs": {"core_hours": 835.71, "card_hours": 0.45}}}